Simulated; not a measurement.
{"formula": "BaAg2TiF8", "space_group": "P2/m", "property": "electronic permittivity and Born charges", "method": {"name": "HSE06 perturbation theory, with the ions held, on the structure from r²SCAN", "program": "dft", "known_error": "In our tests of HSE06 on 19 crystals without moments, the electronic permittivity was typically 2% from the measured one, and at worst 35% too low."}, "notes": ["The indices and the reflectance, at normal incidence, hold well below the gap and above the vibrations, and the polarisability is by Clausius and Mossotti's relation. A single permittivity is a mean over directions, and the single index and the reflectance follow from the mean electronic permittivity. The principal indices are listed lowest first, and the birefringence is their spread.", "Tensors have x along a and y in the plane of a and b, and a Born tensor is that of the atom at its site's listed position, with a row for each direction of the field. An element's sites are numbered in the structure's order.", "The structure's stability wasn't tested in HSE06.", "The remaining notes are on the crystal's structure and ground state.", "r²SCAN puts Cu's and Ag's filled d levels too high, so such a compound's gap is typically 1 to 2 eV too narrow, and can close."], "values": {"electronic_permittivity": 2.52, "refractive_index": 1.59, "principal_refractive_indices": [1.567, 1.598, 1.598], "birefringence": 0.032, "reflectance_below_the_gap": 0.052, "electronic_polarisability_Å3_per_formula_unit": 15.1, "electronic_permittivity_tensor": [[2.48, 0, 0.04], [0, 2.56, 0], [0.04, 0, 2.53]], "born_charges_e": [{"site": "Ag", "mean": 1.35, "tensor": [[1.0, 0, -0.16], [0, 1.56, 0], [-0.23, 0, 1.48]]}, {"site": "Ba", "mean": 2.69, "tensor": [[3.03, 0, 0.08], [0, 2.85, 0], [0.1, 0, 2.19]]}, {"site": "Ti", "mean": 4.73, "tensor": [[4.63, 0, 0.24], [0, 4.77, 0], [0.51, 0, 4.77]]}, {"site": "F1", "mean": -1.29, "tensor": [[-1.33, 0, 0], [0, -1.32, 0], [0.04, 0, -1.21]]}, {"site": "F2", "mean": -1.25, "tensor": [[-1.48, 0, -0.83], [0, -0.83, 0], [-0.78, 0, -1.45]]}, {"site": "F3", "mean": -1.26, "tensor": [[-1.01, -0.34, 0.41], [-0.31, -1.61, 0.47], [0.33, 0.51, -1.15]]}]}, "structure": {"cell": {"a": 4.525, "b": 7.607, "c": 5.509, "beta": 96.06}, "sites": [["Ag", "2i", 0, 0.2541, 0], ["Ba", "1g", 0.5, 0, 0.5], ["Ti", "1h", 0.5, 0.5, 0.5], ["F", "2m", 0.0209, 0, 0.7538], ["F", "2n", 0.1547, 0.5, 0.2824], ["F", "4o", 0.3648, 0.3182, 0.6931]], "relaxed_in": "r²SCAN", "starting_structure": "a calculated one from the Alexandria database"}, "ground_state": {"method": "r²SCAN", "program": "dft", "energy_above_hull_meV_per_atom": 79, "magnetic_order": "none"}, "run_times": {"this_property": ["HSE06 single point (12 atoms, 24 k-points): 23 s on 16 vCPUs (Intel Xeon).", "HSE06 DFPT permittivity and Born charges with their ground state (12 atoms, 24 k-points, further k-points of its own for the field's response): 81 s on 16 vCPUs (Intel Xeon).", "Together these used 28 vCPU-minutes."]}}